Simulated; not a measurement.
{"formula": "Bi3Cu2Sb3O14", "space_group": "C2/m", "property": "magnetic ground state among collinear orders", "method": {"name": "r²SCAN+U (U = 3 eV on Cu)", "program": "dft", "known_error": "It can choose the wrong order, or give one to a crystal that really has none, and on three antiferromagnets of divalent Cu in our tests, r²SCAN with a U made the strongest coupling 1.3 to 1.9 times the measured one. Its competing phases and elements may have used one too. Put on one zero, their energies agreed within 0.13 meV per atom in nine of ten, but about one magnetic run in fifty ended in another state."}, "notes": ["The moments are spins alone, and a site's is that within a sphere whose radius is about 0.4 of its atom's shortest bond.", "A label such as Cu2 counts that element's sites, in the structure's order.", "The values with spin–orbit coupling rest on a further run, with no atom moved and the spins started along c. All the others leave it out.", "In our tests on ten oxides and oxychlorides of divalent Cu, the gap in r²SCAN with a U missed measured ones by 0.4 eV on average, and was from 1.0 too narrow to 0.4 too wide.", "Where Cu is beyond divalent, the gap and the moments can be false: r²SCAN with a U gave both to LaCuO₃, whose films are paramagnetic metals (Wang et al., arXiv:2504.07369, 2025).", "With a U, an order of the d orbitals can distort a crystal far more than it really does."], "caution": "Some of these results are doubtful; see the notes after them.", "values": {"magnetic_order": "antiferromagnetic", "kind_of_order_is_decided_in_this_method": true, "net_moment_μB_per_formula_unit": 0.0, "site_moments_μB": {"Cu2": [0.7, -0.7], "Cu1": [0.76, -0.76], "O1": [0.04, -0.04], "O3": [0.06, -0.06]}, "with_spin_orbit": {"sizes_of_spin_moments_μB": {"Cu": 0.73}}, "without_it_on_the_same_k_points": {"sizes_of_spin_moments_μB": {"Cu": 0.73}}, "list_of_orders": [{"order": "the ground state's order (spins opposed in none of the Cu1–Cu2 pairs at 5.19 Å, all at 5.21 Å and none of the Cu2–Cu2 pairs at 7.16 Å)", "energy_meV_per_magnetic_atom": -2.1}, {"order": "spins opposed in half of the Cu1–Cu2 pairs at 5.19 Å, all at 5.21 Å and all of the Cu2–Cu2 pairs at 7.16 Å", "energy_meV_per_magnetic_atom": -1.3}, {"order": "spins opposed in half of the Cu1–Cu2 pairs at 5.19 Å, half at 5.21 Å and all of the Cu2–Cu2 pairs at 7.16 Å", "energy_meV_per_magnetic_atom": -0.9}, {"order": "parallel spins", "energy_meV_per_magnetic_atom": 0}, {"order": "spins opposed in all of the Cu1–Cu2 pairs at 5.19 Å, none at 5.21 Å and none of the Cu2–Cu2 pairs at 7.16 Å", "energy_meV_per_magnetic_atom": 0.2}]}, "structure": {"cell": {"a": 12.485, "b": 7.504, "c": 7.159, "beta": 123.51}, "sites": [["Bi", "2a", 0, 0, 0], ["Bi", "4f", 0.25, 0.25, 0.5], ["Cu", "2b", 0, 0.5, 0], ["Cu", "2c", 0, 0, 0.5], ["Sb", "2d", 0, 0.5, 0.5], ["Sb", "4e", 0.25, 0.25, 0], ["O", "4i", 0.1099, 0, 0.3969], ["O", "4i", 0.1815, 0, 0.9089], ["O", "4i", 0.4189, 0, 0.6704], ["O", "8j", 0.1232, 0.307, 0.6779], ["O", "8j", 0.1281, 0.2758, 0.0858]], "relaxed_in": "r²SCAN+U (U = 3 eV on Cu)", "starting_structure": "a calculated one from the Materials Project"}, "ground_state": {"method": "r²SCAN+U", "program": "dft", "energy_above_hull_meV_per_atom": 45}, "notes_on_the_results": {"notes": ["By their coarse meshes of k-points, the list's energies can be several meV off.", "The crystal's relaxation began in space group R-3m with 22 atoms in the primitive cell, and didn't keep that symmetry.", "Spins are parallel out to 5.19 Å, and opposed in all of the Cu1–Cu2 pairs at 5.21 Å and in none of the Cu1–Cu1 pairs at 7.16 Å. The spins form alternating (100) layers, 5.2 Å apart.", "This is the lowest state found from ten collinear starts. The list's distances and energies, per Cu, are from rougher runs with fewer k-points, on the structure relaxed from parallel spins. With the full k-points, and relaxed only where that promised a gain, this state lies 2.1 meV per Cu below parallel spins. Relaxing this order promised next to no gain, so its structure is the one to which the parallel start relaxed. The list leaves out further states, from −0.7 up.", "The electrons with a U may settle in several states, and this is the lowest that a search found in this cell. The orbitals with a U have less symmetry than the starting structure, and the atoms were free to follow. A run that starts from free atoms' orbitals, with high parallel spins, ends instead in a metal. That lies 15 meV per atom above the lowest state that a search of the orbitals finds, with both on a starting guess that a learned potential had relaxed and DFT hadn't."]}}